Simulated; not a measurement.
{"reaction": "V(NtBu)Me3 → V(NtBu)Me2 + Me", "what": "Loss of Me from (tert-butylimido)trimethylvanadium as a radical, in the gas", "ligands": {"NtBu": "tert-butylimido", "Me": "methyl"}, "about": "Each species is calculated as one uncharged molecule in vacuum, in its lowest form found, whatever its form in a real solid, liquid or vapour. Molecules are chosen to fill series, and some have never been made.", "series": ["Loss of Me from M(NtBu)Me3 as a radical, in the gas", "Loss of X from V(NtBu)X3 as a radical, in the gas"], "method": {"program": "The DFT code, in Gaussian basis sets, with all electrons and scalar relativity (X2C).", "structures": "Shapes, conformers and spins were searched with the learned potential OrbMol-v2. The lowest few of each spin were then relaxed in PBE0-D3(BJ), which also gave the harmonic vibrations. That used x2c-TZVPPall on C and H, and the energies' basis on other atoms.", "energies": "Single points on those structures, each with a search for lower electronic states, in x2c-TZVPPall (quadruple zeta from K on) with added diffuse functions, and with no counterpoise correction. Open shells are unrestricted, and so is a singlet where that lowers it. Each species has the spin that is lowest in ωB97M-V, which is the main method. ωB97M(2) is a double hybrid. Its second-order term can fail badly for a partly filled d shell, above all in the first row.", "CCSD(T)": "On restricted Hartree–Fock orbitals, in x2c-TZVPPall, plus MP2's change on going to x2c-QZVPPall with added diffuse functions. Hf to Hg instead have cc-pwCVTZ-PP and cc-pwCVQZ-PP, with core potentials. The valence is correlated, with any shells just under it, and the rest is frozen. It isn't extrapolated to a complete basis.", "thermal_terms": "An ideal gas at 1 bar, of rigid rotors with PBE0-D3(BJ)'s unscaled harmonic vibrations. The entropy of modes under about 100 cm⁻¹ is damped by Grimme's formula. Only one conformer counts, so entropies and free energies of floppy molecules are rough. All the methods share these terms, and the spin–orbit shift.", "charges_and_bond_orders": "Intrinsic charges and spin populations come from the DFT code's own form of intrinsic atomic orbitals, and bond orders are Wiberg–Mayer indices in similar orbitals.", "spin_orbit_coupling": "Only degenerate radicals' first-order lowering is counted, from their PBE0 orbitals, or for a free atom from the DFT code's built-in PBE atom."}, "check_against_measurements": "On 30 measured transition metals' bond enthalpies (nearly all to F, Cl or methyl, and none of them to Zr or Hf), ωB97M-V is off by a mean of 18 kJ/mol (4.8%), and passes the marks that were set beforehand. Its changes between like molecules are 23% off, and 47 of the 49 clear ones have the right sign. The other methods' mean errors are PBE0-D3(BJ) 3.7%, r²SCAN-D4 6.2%, ωB97M(2) 5.3%, CCSD(T) 3.8% on 25. CCSD(T)'s leaves out 1 case with a free Cu atom or opposed spins, withheld by a rule made after this check showed that such values can be far off.", "check_of_the_search": "Of 139 random reactions that were searched again, with 2.5 times the effort and other random starts, 0 of 263 species and 2 of 32 saddles came out over 4 kJ/mol lower. The largest fall in a barrier was 41 kJ/mol (13%). The reaction enthalpies moved by a mean of 0.1 kJ/mol (0.04%). That leaves out 1 whose repeat hadn't ended.", "products_less_reactants": {"enthalpy_at_298_K_kJ_per_mol": {"ωB97M-V": 232.3, "PBE0-D3(BJ)": 233.0, "r²SCAN-D4": 244.6, "ωB97M(2)": 270.7, "CCSD(T)": 251.4}, "agreement": "The 5 values agree on its sign. They span 38 kJ/mol, or 17% of ωB97M-V's.", "its_parts_kJ_per_mol": {"ωB97M-V electronic energy": 244.0, "spin–orbit shift": 0.0, "PBE0-D3(BJ) zero-point energy": -15.8, "heating to 298 K": 4.1}, "PBE0-D3(BJ)_entropy_at_298_K_J_per_mol_K": 159, "ωB97M-V_Gibbs_energy_at_1_bar_kJ_per_mol": {"298 K": 185, "500 K": 152, "700 K": 119}, "D3(BJ)_dispersion's_part_of_PBE0's_value_kJ_per_mol": 10.5}, "the_broken_bond_in_PBE0-D3(BJ)": {"ligand": "Me", "distances_Å": {"V–C": 2.014}, "bond_order": 0.87, "relaxed_force_constant_N_per_m": 207, "ligand's_intrinsic_charge_e": -0.34, "ligand's_Bader_charge_e": -0.43, "electronic_energy_to_part_the_unrelaxed_fragments_kJ_per_mol": 282, "their_relaxation_afterwards_kJ_per_mol": {"the rest": -6, "the ligand": -31}}, "ceilings_on_the_rate": {"method": "A rough ceiling, as no path was searched: the equilibrium constant, times the rate at which the two products would rejoin if every collision of hard spheres 5 Å across did so, and at most kT/h. A barrier to rejoining, a change of spin or the need to line up makes the real rate lower, perhaps by powers of ten. It's the forward rate alone, in the high-pressure limit, so a small molecule at a reactor's pressure can be far slower, and a surface far faster. The rates aren't checked against measurements, and an error of 10 kJ/mol changes one 8-fold at 300 °C. The methods share their entropies, whose error can be tenfold too, and isn't in the spread.", "200 °C": {"log10_of_the_rate_per_s": {"ωB97M-V": -7.2, "PBE0-D3(BJ)": -7.3, "r²SCAN-D4": -8.6, "ωB97M(2)": -11.5, "CCSD(T)": -9.4}, "spread_across_methods_in_powers_of_ten": 4.2, "in_ωB97M-V": {"set_by": "the products' parting", "ΔH_kJ_per_mol": 232, "log10_of_the_prefactor_of_exp(−ΔH/RT)_per_s": 18.3}}, "300 °C": {"log10_of_the_rate_per_s": {"ωB97M-V": -2.8, "PBE0-D3(BJ)": -2.8, "r²SCAN-D4": -3.9, "ωB97M(2)": -6.3, "CCSD(T)": -4.5}, "spread_across_methods_in_powers_of_ten": 3.5, "in_ωB97M-V": {"set_by": "the products' parting", "ΔH_kJ_per_mol": 231, "log10_of_the_prefactor_of_exp(−ΔH/RT)_per_s": 18.3}}, "400 °C": {"log10_of_the_rate_per_s": {"ωB97M-V": 0.3, "PBE0-D3(BJ)": 0.3, "r²SCAN-D4": -0.6, "ωB97M(2)": -2.6, "CCSD(T)": -1.1}, "spread_across_methods_in_powers_of_ten": 3.0, "in_ωB97M-V": {"set_by": "the products' parting", "ΔH_kJ_per_mol": 230, "log10_of_the_prefactor_of_exp(−ΔH/RT)_per_s": 18.2}}}, "species": [{"species": "V(NtBu)Me3", "name": "(tert-butylimido)trimethylvanadium", "formula": "C7H18NV", "spin": "singlet", "starts_relaxed": {"by the learned potential": 32, "by DFT, until clearly higher": 2}, "in_PBE0-D3(BJ)": {"bonds_to_the_centre": [{"ligand": "NtBu", "count": 1, "distances_Å": {"V–N": 1.603}, "bond_order": 2.19, "relaxed_force_constant_N_per_m": 762, "ligand's_intrinsic_charge_e": -0.22}, {"ligand": "Me", "count": 3, "distances_Å": {"V–C": 2.014}, "bond_order": 0.87, "relaxed_force_constant_N_per_m": 207, "ligand's_intrinsic_charge_e": -0.34}], "angles_degrees": {"C–V–C": [113], "C–V–N": [106]}, "centre's_charge_e": {"intrinsic": 1.24, "Bader": 1.85}, "dipole_moment_D": 0.79, "highest_filled_level_eV": -7.25, "orbital_gap_eV": 5.87, "zero_point_energy_kJ_per_mol": 605.0, "entropy_at_298_K_J_per_mol_K": 511, "strongest_harmonic_infrared_bands_[cm⁻¹,km/mol]": [[564, 94], [665, 74], [1349, 300], [3050, 69], [3133, 77]], "atoms_Å": "V 0.000 0.000 0.000; C 2.424 -2.807 -0.854; C 2.465 -1.316 -1.182; C 3.705 -0.671 -0.565; C 2.453 -1.104 -2.694; N 1.303 -0.695 -0.623; H 1.526 -3.263 -1.272; H 3.299 -3.312 -1.270; H 2.416 -2.959 0.226; H 3.727 0.397 -0.785; H 3.702 -0.800 0.518; H 4.611 -1.128 -0.969; H 1.559 -1.550 -3.133; H 2.457 -0.039 -2.929; H 3.332 -1.565 -3.150; C -0.157 1.786 -0.919; H -0.247 1.674 -2.002; H 0.708 2.417 -0.703; H -1.063 2.268 -0.527; C -1.530 -1.241 -0.420; H -2.433 -0.798 0.021; H -1.670 -1.342 -1.499; H -1.370 -2.234 0.006; C 0.363 0.162 1.975; H 1.256 0.760 2.167; H -0.508 0.656 2.426; H 0.495 -0.822 2.431"}}, {"species": "V(NtBu)Me2", "name": "(tert-butylimido)dimethylvanadium", "formula": "C6H15NV", "spin": "doublet", "⟨S²⟩_in_ωB97M-V": 0.781, "starts_relaxed": {"by the learned potential": 32, "by DFT, until clearly higher": 2}, "in_PBE0-D3(BJ)": {"bonds_to_the_centre": [{"ligand": "NtBu", "count": 1, "distances_Å": {"V–N": 1.618}, "bond_order": 2.16, "relaxed_force_constant_N_per_m": 703, "ligand's_intrinsic_charge_e": -0.29}, {"ligand": "Me", "count": 2, "distances_Å": {"V–C": 2.034}, "bond_order": 0.82, "relaxed_force_constant_N_per_m": 186, "ligand's_intrinsic_charge_e": -0.4}], "angles_degrees": {"C–V–C": [117], "C–V–N": [108]}, "centre's_charge_e": {"intrinsic": 1.1, "Bader": 1.62}, "centre's_intrinsic_spin_population": 1.3, "dipole_moment_D": 1.25, "highest_filled_level_eV": -6.22, "orbital_gap_eV": 4.67, "zero_point_energy_kJ_per_mol": 511.0, "entropy_at_298_K_J_per_mol_K": 475, "strongest_harmonic_infrared_bands_[cm⁻¹,km/mol]": [[629, 63], [1322, 269], [3048, 74], [3130, 68], [3137, 67]], "atoms_Å": "V 0.000 0.000 0.000; C 1.642 -3.332 1.134; C 0.254 -2.723 1.323; C -0.818 -3.673 0.792; C 0.007 -2.421 2.800; N 0.186 -1.495 0.588; H 1.724 -4.273 1.683; H 2.410 -2.648 1.499; H 1.831 -3.530 0.078; H -0.655 -3.877 -0.267; H -1.808 -3.231 0.909; H -0.792 -4.620 1.336; H -0.975 -1.967 2.936; H 0.052 -3.340 3.389; H 0.761 -1.728 3.177; C -1.984 0.449 -0.001; H -2.427 0.025 -0.914; H -2.087 1.541 -0.045; H -2.554 0.079 0.851; C 1.224 1.256 1.031; H 2.233 1.190 0.600; H 0.856 2.281 0.887; H 1.302 1.061 2.101"}}, {"species": "Me", "name": "methyl radical", "formula": "CH3", "smiles": "[CH3]", "spin": "doublet", "⟨S²⟩_in_ωB97M-V": 0.753}], "run_times": ["search over shapes, conformers and spins, with the learned potential OrbMol-v2, 3 runs (4 to 27 atoms): 14 to 172 s each on 4 vCPUs (AMD EPYC).", "PBE0-D3(BJ) relaxations and vibrations, in the DFT code (27 atoms): 205 s on 16 vCPUs (AMD EPYC).", "single points in four functionals, with PBE0's charges and bond orders, in the DFT code (27 atoms): 149 s on 16 vCPUs (AMD EPYC).", "PBE0-D3(BJ) relaxations and vibrations, in the DFT code (23 atoms): 623 s on 8 vCPUs (AMD EPYC).", "single points in four functionals, with PBE0's charges and bond orders, in the DFT code (23 atoms): 380 s on 8 vCPUs (AMD EPYC).", "PBE0-D3(BJ) relaxations and vibrations, in the DFT code (4 atoms): 14 s on 4 vCPUs (Intel Xeon).", "single points in four functionals, with PBE0's charges and bond orders, in the DFT code (4 atoms): 15 s on 4 vCPUs (AMD EPYC).", "CCSD(T) in a triple-zeta basis, and MP2 in a quadruple-zeta one, in the DFT code, 2 runs (23 to 27 atoms): 31 to 139 s each on one H200.", "CCSD(T) in a triple-zeta basis, and MP2 in a quadruple-zeta one, in the DFT code (4 atoms): 4 s on 4 vCPUs (AMD EPYC).", "PBE0-D3(BJ) single points of the two unrelaxed fragments, in the DFT code (23 atoms): 22 s on 8 vCPUs (AMD EPYC)."]}